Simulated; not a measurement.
{"formula": "NaNbO3", "space_group": "Pbcm", "property": "relaxed structure and ground state", "method": {"name": "PBE", "program": "dft", "in_general": "The crystal is relaxed with density functional theory in a plane-wave PAW code, using PBE, a GGA functional, with spin. DFT starts from a learned potential's guess (PET-MAD or PET-OMat) where that lies near the starting structure, and from the starting structure too where the guess goes far. A few collinear magnetic orders are tried wherever a moment survives, and the relaxation keeps the starting symmetry unless such an order lowers it. All this is at 0 K, for perfectly ordered crystals, without zero-point energy, spin–orbit coupling, a Hubbard U or long-range dispersion forces."}, "values": {"volume_Å3_per_atom": 12.26, "density_g_per_cm3": 4.44, "formation_energy_eV_per_atom": -2.503, "band_gap_eV": 2.47, "least_direct_gap_eV": 2.47, "magnetic_order": "none"}, "structure": {"cell": {"a": 5.57, "b": 5.651, "c": 15.582}, "sites": [["Na", "4c", 0.2586, 0.25, 0], ["Na", "4d", 0.2594, 0.2037, 0.25], ["Nb", "8e", 0.2436, 0.7214, 0.1251], ["O", "4c", 0.6879, 0.25, 0], ["O", "4d", 0.1882, 0.7733, 0.25], ["O", "8e", 0.0377, 0.0427, 0.1092], ["O", "8e", 0.4598, 0.0303, 0.6412]], "relaxed_in": "PBE", "starting_structure": "a measured one from the Crystallography Open Database", "before_relaxation": {"space_group": "Pbcm", "cell": {"a": 5.501, "b": 5.562, "c": 15.537}, "sites": [["Na", "4c", 0.229, 0.25, 0], ["Na", "4d", 0.229, 0.217, 0.25], ["Nb", "8e", 0.2531, 0.7344, 0.1251], ["O", "4c", 0.678, 0.25, 0], ["O", "4d", 0.213, 0.778, 0.25], ["O", "8e", 0.035, 0.022, 0.113], ["O", "8e", 0.477, 0.051, 0.651]]}}, "measured": ["Measured at an unlisted temperature: a = 5.501 Å, b = 5.562 Å and c = 15.537 Å (Mishchuk et al., Inorganic Materials, 2004; COD 9014348). The relaxed volume is 3.2% larger. In the measured cell, the relaxed fractional coordinates put every atom within 0.22 Å of its measured place. One Nb atom's nearest neighbours in the measured crystal include O at 1.95 Å, and in the relaxed one those two lie 2.18 Å apart, while another O has come from 2.05 to 1.88 Å."], "notes_on_the_results": {"notes": ["Relaxed NaNbO₃: space group Pbcm, 40 atoms in the primitive cell, 12.26 Å³ per atom, 4.44 g/cm³", "Neighbours: Na1 has 9 O (3 at 2.39 to 2.40 and 6 at 2.76 to 2.89 Å) [3 more O at 3.13 to 3.18 Å]. Na2 has 9 O (8 at 2.46 to 2.68 and 1 at 3.10 Å) [1 more O at 3.24 Å]. Nb has 6 O at 1.88 to 2.18 Å [NbO₆ octahedron, uneven bonds, angles 83 to 98°]. O1 has 2 Nb at 1.99 Å (158° apart) and 3 Na (1 at 2.39 and 2 at 2.84 Å). O2 has 2 Nb at 1.99 Å (155° apart) and 3 Na (1 at 2.46, 1 at 2.52 and 1 at 3.10 Å). O3 and O4 have 2 Nb (1 at 1.88 and 1 at 2.16 to 2.18 Å) (151 to 163° apart) and 3 Na at 2.40 to 2.89 Å. The shortest Na–Nb distance is 3.30 Å, Nb–Nb 3.89 Å and Na–Na 3.89 Å.", "DFT ends in this structure both from the starting structure and from a learned potential's guess.", "Formation energy: −2.503 eV per atom, from bcc Na (space group Im-3m), bcc Nb (space group Im-3m) and O₂ molecules.", "Magnetism: no moments survive from a start with parallel spins.", "Band gap (PBE): 2.47 eV, direct, at Γ."]}, "run_times": {"this_calculation": ["The learned potential PET-MAD, first guess at the structure, which DFT may not use (40 atoms): 10 s on 4 vCPUs (AMD EPYC).", "PBE single point, 2 runs (40 atoms, 18 k-points, spin-polarised): 73 to 74 s each on 4 vCPUs (Intel Xeon).", "PBE single point (40 atoms, 100 k-points): 14 s on 16 vCPUs (Intel Xeon).", "PBE relaxation (40 atoms, 18 k-points, 6 steps): 11 s on 16 vCPUs (Intel Xeon).", "PBE relaxation (40 atoms, 12 k-points, 8 steps): 25 s on 4 vCPUs (AMD EPYC).", "PBE single point with band energies, 2 runs (40 atoms, 18 k-points): 15 s (bands at 47 k-points) and 25 s (bands at 37 k-points) on 16 vCPUs (Intel Xeon).", "Together these used 29 vCPU-minutes."]}}